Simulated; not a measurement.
{"formula": "Li2HfS3", "space_group": "C2/c", "property": "spin–orbit splittings at the band edges", "method": {"name": "r²SCAN with spin–orbit coupling", "program": "dft", "known_error": "In our tests on 11 semiconductors with no atom heavier than tellurium, r²SCAN's split-off energies were typically 5% under the measured ones (in Carrier and Wei, arXiv:cond-mat/0403409), while its gaps are usually too narrow, and its spin splittings have had only one test against measurement (Sakano et al., arXiv:1205.3005)."}, "notes": ["The bands, and so the gap, were made self-consistent with spin–orbit coupling, with no atom moved.", "The crystal has an inversion, which with time reversal keeps every level twofold, so no band's spins are split.", "Coordinates of k are in the reciprocal axes of the conventional cell.", "The remaining notes are on the crystal's structure and ground state.", "The gap in r²SCAN is typically 20 to 30% too narrow, by our tests."], "caution": "The crystal's structure or ground state is in some doubt; see the notes after the results.", "structure": {"cell": {"a": 6.478, "b": 10.971, "c": 6.352, "beta": 110.94}, "sites": [["Li", "4e", 0, 0.2467, 0.25], ["Li", "4e", 0, 0.5854, 0.25], ["Hf", "4e", 0, 0.9144, 0.25], ["S", "4c", 0.25, 0.25, 0], ["S", "8f", 0.2363, 0.0774, 0.5076]], "relaxed_in": "r²SCAN", "starting_structure": "a calculated one from the Open Quantum Materials Database"}, "values": {"r²SCAN_gap_without_the_coupling_eV": 1.74, "r²SCAN_gap_with_the_coupling_eV": 1.71, "valence_top_at": "Γ", "conduction_bottom_at": "zone-boundary point k = (0, 1, 0)", "valence_split_off_energy_eV": 0.16, "valence_spin_splitting_meV": 0, "valence_spin_splitting_coefficient_α_eV_Å": 0, "conduction_spin_splitting_meV": 0, "conduction_spin_splitting_coefficient_α_eV_Å": 0}, "ground_state": {"method": "r²SCAN", "program": "dft", "energy_above_hull_meV_per_atom": 22, "magnetic_order": "none"}, "notes_on_the_results": {"notes": ["Without the coupling, the valence edge at Γ has three levels within 125 meV. With it, the second pair of levels there lies 97 meV lower than the first, and the third 229 meV lower. That fits one threefold level which the crystal field has split, with a split-off energy of 158 meV, though the levels' orbitals weren't examined.", "Without the coupling, the conduction edge isn't a threefold level that lies clear of the other bands, so it gets no split-off energy.", "The remaining notes are on the crystal's structure and ground state.", "The crystal lies 22 meV per atom above another structure of this formula, one from Alexandria in space group C2/m."]}, "run_times": {"this_property": ["r²SCAN+SOC single point with band energies (12 atoms, 60 k-points, with a search for the band edges over many further k-points): 19 s on 16 vCPUs (Intel Xeon)."]}}